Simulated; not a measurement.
{"formula": "Zn3P2", "space_group": "P4_2/nmc", "property": "sound speeds, the Debye temperature, and rough estimates of the thermal conductivity", "method": {"name": "Christoffel's equation for sound, starting from the crystal as relaxed in vdW-DF-cx", "program": "VASP 6.6.1", "in_general": "The elastic constants, from strained cells in the ground state's own method, give the speeds and the Debye temperature. Cahill's model gives the conductivity of a glass, and Slack's formula a rough one for the crystal, with no scattering calculated and the anharmonicity guessed from Poisson's ratio. In our test on 51 measured crystals, with r²SCAN's elastic constants, Slack's was typically off by a factor of 2.6, either way. The ground state's own program gives the stresses. Our own scripts fit the elastic constants to them, and apply the published formulas."}, "caution": "Some of these results are doubtful; see the notes after them.", "structure": {"origin_choice": 2, "cell": {"a": 8.025, "c": 11.278}, "sites": [["Zn", "8g", 0.25, 0.0315, 0.1354], ["Zn", "8g", 0.25, 0.5028, 0.3963], ["Zn", "8g", 0.25, 0.5312, 0.8583], ["P", "4c", 0.75, 0.25, 0.0027], ["P", "4d", 0.25, 0.25, 0.4961], ["P", "8f", 0.0029, 0.9971, 0.25]], "relaxed_in": "vdW-DF-cx", "starting_structure": "a measured one from the Crystallography Open Database"}, "values": {"longitudinal_sound_speed_of_a_polycrystal_in_km/s": null, "shear_sound_speed_of_a_polycrystal_in_km/s": null, "Debye_mean_of_the_sound_speeds_in_km/s": null, "highest_sound_speed_in_any_direction_in_km/s": null, "lowest_sound_speed_in_any_direction_in_km/s": null, "acoustic_impedance_of_a_polycrystal_in_MRayl": null, "Debye_temperature_from_the_elastic_constants_in_K": null, "least_lattice_thermal_conductivity_at_300_K_by_Cahill's_model_in_W/(m_K)": null, "lattice_thermal_conductivity_at_300_K_by_Slack's_formula_in_W/(m_K)": null}, "notes_on_the_results": {"notes": ["Sound, from the elastic constants by VASP's vdW-DF-cx: there are no speeds to give.", "Stiffness: a strain of about 1% moves atoms by up to 0.20 Å, too far for the stresses to be taken as linear in it, so there are no reliable elastic constants. The crystal is very soft along that motion, or unstable. Atoms of the site P1 move furthest, one of them roughly along a, under the strain ε₂ = −1%, ε₅ = +1.5% (x along a and y in the plane of a and b).", "A linear fit to the stresses all the same gives, in GPa, C₁₁ = 133, C₁₂ = 34.8, C₁₃ = 49.8, C₃₃ = 97.8, C₄₄ = 29.3, C₆₆ = 26.4 (atoms relaxed under strains of about 1%, x along a and y in the plane of a and b). Hill's mean of those gives a bulk modulus of 70.1 GPa and a shear modulus of 31.5 GPa. These numbers may be far off, and don't count as results."]}, "run_times": {"this_calculation": ["The learned potential PET-OMat, finite-difference Hessian to precondition DFT's relaxation, 4 runs (40 atoms): 11 to 17 s each on 4 vCPUs (Intel Xeon), summing to 56 s.", "VASP, vdW-DF-cx relaxation in a fixed cell for the elastic constants, 4 runs (40 atoms, 245 k-points): from 39 min (3 steps) to 2.9 h (8 steps) on 32 vCPUs, summing to 7.2 h.", "Together these used 231 vCPU-hours."]}}